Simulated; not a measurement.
{"formula": "Nb3Mo2", "space_group": "I4/mmm", "property": "optical response and colour of a metal", "method": {"name": "r²SCAN", "program": "dft", "known_error": "In our tests on 21 metals, its reflectance near 633 nm missed the measured one by 4 percentage points in the median, but by 19 to 28 in copper, TiN and AuAl₂, and in an earlier test by 38 in VN."}, "notes": ["The spectrum is that of independent particles, without local fields or spin–orbit coupling. The free electrons' damping isn't calculated, but taken as 0.1 eV. The transitions between bands are smeared by 0.1 eV, and their lifetimes, which would smooth peaks and dips, are left out.", "A reflectance is a flat surface's at normal incidence, and the colour is that of its mirror reflection in daylight. They and ε are means over polarisations. The film is free-standing and has that mean ε, and the sunlight is AM1.5G. The sphere is far smaller than the wavelength, and a value for a range is a mean over photon energy.", "The lowest plasmon is taken as the first energy at which ε₁ rises through zero with an ε₂ under 2, or under 5 if that zero is sharp. The strongest peak of energy loss can lie far higher. Over 8 eV ε₁ often grazes zero, so the plasmon can be many eV wide, and another zero could have counted. Its energy hasn't been tested against measurement."], "structure": {"cell": {"a": 3.231, "c": 16.217}, "sites": [["Nb", "2a", 0, 0, 0], ["Nb", "4e", 0, 0, 0.1959], ["Mo", "4e", 0, 0, 0.4]], "relaxed_in": "r²SCAN", "starting_structure": "a calculated one from the Alexandria database"}, "values": {"unscreened_plasma_energy_of_free_electrons_eV": 7.44, "least_unscreened_plasma_energy_over_polarisations_eV": 6.61, "polarisation_of_plasmon_and_onset": "across c", "lowest_plasmon_eV": 11.03, "interband_onset_eV": null, "reflectance_percent": {"450 nm": 60, "550 nm": 60, "633 nm": 61, "650 nm": 61}, "permittivity_at_633_nm": {"ε1": -3.3, "ε2": 28}, "interband_ε2": {"0.5 eV": 75, "0.75 eV": 40, "1 eV": 26, "1.25 eV": 24, "1.5 eV": 29, "2 eV": 27, "3 eV": 20, "5 eV": 21}, "plasmonic_quality_−ε1/ε2_at_633_nm": 0.12, "colour_CIELAB": {"L*": 82, "a*": 1, "b*": 0, "C*": 1}, "sunlight_absorbed_by_an_opaque_piece_percent": 32, "daylight_through_a_10_nm_film_percent": 16, "width_of_hyperbolic_range_eV": 0.0, "absorption_of_a_small_sphere_in_water_um2_per_um3": {"400 to 700 nm": 11, "700 to 1350 nm": 4.1}, "mean_interband_ε2_from_800_to_2500_nm": 35}, "ground_state": {"method": "r²SCAN", "program": "dft", "energy_above_hull_meV_per_atom": 0, "magnetic_order": "none"}, "notes_on_the_results": {"notes": ["The free electrons' plasma energy is 7.44 eV (7.8 across c and 6.6 along c). The plasmon is given for light polarised across c, where the crystal conducts best. That polarisation's ε₁ first rises through zero at 3.43 eV, but with an ε₂ of 17 that is too damped to count as a plasmon. The lowest zero that is sharp, or has little loss, is the plasmon at 11.03 eV.", "Up to 8 eV, the mean ε₂ of the transitions between bands has a local peak of 23 at 4.7 eV. For light polarised across c, the ε₂ of the transitions between bands is already over 1 at 0.3 eV, the lowest energy that is looked at, so no onset is given. A clear window, in which it stays under 1 just above the plasmon, is looked for only where the plasmon lies under 5 eV.", "The absorption of a small sphere of it in water has no strong, clear peak between 0.5 and 5 eV, but rises to 23 μm² per μm³ by 5 eV. The sphere's plasmon needs ε₁ near −3.5 and a small ε₂.", "From 3.90 eV to 4.03 eV, ε₁ is negative for one polarisation and positive for another. But to count as hyperbolic it has to be larger in size than ε₂ in both, and no such range is 0.05 eV wide. Within that stretch it comes nearest at 3.97 eV, where ε is −0.64 + 21i across c and 0.71 + 21i along c."]}, "run_times": {"this_property": ["r²SCAN single point with independent-particle optics (5 atoms, 675 k-points, 51 empty bands): 3.0 min on 4 vCPUs (AMD EPYC)."]}}